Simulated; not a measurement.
{"formula": "NpO3F2", "space_group": "C2/m", "property": "relaxed structure and formation energy", "method": {"name": "r²SCAN+rVV10", "program": "dft", "known_error": "On compounds of Pa to Cm in our tests, with or without rVV10, it missed over 50 measured formation enthalpies by 0.07 to 0.08 eV per atom and 147 volumes by 2.2% on average."}, "notes": ["The values with spin–orbit coupling rest on a further run, with no atom moved. All the others leave it out. With Pa to Cm we haven't tested the coupling's effect on the formation energy against measurement, and it can differ much between functionals and between programs.", "The hull is built from a list of measured and predicted phases of these elements, in the same method. Most of those were relaxed by a learned potential and then loosely by DFT, which in a few left the potential's cell as it was.", "In our tests the cohesive energies of Th to Cm missed by up to 1 eV per atom.", "A label such as O1 counts that element's sites, in the structure's order.", "The formation energy is relative to α-Np, O₂ molecules and F₂ molecules.", "Our list of phases has no other structure of this formula, so none was compared.", "Neptunium has no stable isotope, so this crystal is radioactive.", "Where empty 5f levels set the gap, that in r²SCAN+rVV10 can be far narrower than a hybrid functional's, and we haven't tested it against measurement.", "With spin–orbit coupling a gap in r²SCAN+rVV10 is usually too narrow, so it needn't be nearer the real one than the gap without."], "structure": {"cell": {"a": 14.846, "b": 4.479, "c": 5.976, "beta": 92.9}, "sites": [["Np", "4i", 0.1474, 0, 0.2385], ["O", "4i", 0.0087, 0, 0.1108], ["O", "4i", 0.1007, 0, 0.4988], ["O", "4i", 0.1848, 0, 0.9664], ["F", "4i", 0.2773, 0, 0.3767], ["F", "4i", 0.3676, 0, 0.7929]], "relaxed_in": "r²SCAN+rVV10", "before_relaxation": {"source": "a calculated one from the Alexandria database", "space_group": "P-1", "cell": {"a": 4.557, "b": 6.055, "c": 8.822, "alpha": 89.15, "beta": 78.19, "gamma": 77.4}, "sites": [["Np", "2i", 0.1596, 0.274, 0.2393], ["O", "2i", 0.0396, 0.3878, 0.4804], ["O", "2i", 0.1037, 0.5608, 0.1843], ["O", "2i", 0.2143, 0.997, 0.3137], ["F", "2i", 0.2472, 0.164, 0.013], ["F", "2i", 0.3449, 0.7183, 0.7527]]}}, "values": {"formation_energy_eV_per_atom": -2.514, "energy_above_hull_meV_per_atom": 210, "cohesive_energy_eV_per_atom": 5.05, "band_gap_eV": 0.9, "gap_is_direct": false, "least_direct_gap_eV": 0.91, "density_g_per_cm3": 5.41, "volume_Å3_per_atom": 16.54, "magnetic_order": "none", "formation_energy_with_spin_orbit_eV_per_atom": -2.542, "band_gap_with_spin_orbit_eV": 0.66, "least_direct_gap_with_spin_orbit_eV": 0.66, "dimensions_of_bonding": 1, "is_polar": false, "nearest_neighbours_Å": {"O–O": 1.34, "Np–O": 1.74, "Np–F": 2.06}, "neighbours": {"Np": "3 O (2 at 1.74 and 1 at 2.16 Å, the nearest two 175° apart) and 3 F (1 at 2.06 and 2 at 2.26 Å) [NpO₃F₃ octahedron, uneven bonds, angles 83 to 97°]", "O1": "1 O at 1.34 Å and 1 Np at 2.16 Å", "O2": "1 Np at 1.74 Å", "O3": "1 Np at 1.74 Å", "F1": "1 Np at 2.06 Å", "F2": "2 Np at 2.26 Å (166° apart)"}, "lowest_mixture_of_other_formulas": [{"formula": "NpO2F2", "space_group": "R-3m", "share_of_atoms": 0.833, "formation_energy_eV_per_atom": -3.255, "structure_is_from": "the Materials Project"}, {"formula": "O2", "space_group": "C2/m", "share_of_atoms": 0.167, "formation_energy_eV_per_atom": -0.068, "structure_is_from": "the Materials Project"}], "energy_above_that_mixture_meV_per_atom": 210}, "notes_on_the_results": {"notes": ["DFT reaches this structure both by itself and after a learned potential has taken the relaxation's first steps. No distortion of lower symmetry was looked for, except any that an order of spins or orbitals brings, so the crystal may be unstable against one.", "The crystal's relaxation began in space group P-1 with 12 atoms in the primitive cell, and ended within 0.03 Å of the higher symmetry of space group C2/m.", "Through its 3 O and 3 F, Np shares corners with 2 Np (Np–F–Np 166°).", "The strongest bonds, judged by their lengths, form chains, and the shortest contact between those is F–F at 2.77 Å.", "No moments survive from a start with parallel spins.", "The band gap is indirect, from the zone-boundary point k = (0.5, 0.5, 0) to the zone-boundary point k = (1, 0, 0). The least direct gap lies at the zone-boundary point k = (0.5, 0.5, 0). Here k is in the reciprocal axes of the conventional cell."]}, "run_times": {"relaxation_and_ground_state": ["The learned potential PET-OMat, first guess at the structure, which DFT may not use (12 atoms): 14 s on 4 vCPUs (AMD EPYC).", "r²SCAN+rVV10 single point, 6 runs (12 atoms): from 28 s (256 k-points) to 1.7 min (48 k-points, spin-polarised) on 16 vCPUs (Intel Xeon), summing to 5.7 min.", "r²SCAN+rVV10 single point (12 atoms, 72 k-points): 44 s on 4 vCPUs (Intel Xeon).", "r²SCAN+rVV10 relaxation, 5 runs (12 atoms): from 40 s (224 k-points, 2 steps) to 4.1 min (84 k-points, 26 steps) on 16 vCPUs (Intel Xeon), summing to 9.4 min.", "r²SCAN+rVV10 single point with band energies, 2 runs (12 atoms, 112 k-points): 19 s (bands at 38 k-points) and 48 s (bands at 335 k-points) on 16 vCPUs (Intel Xeon).", "r²SCAN+rVV10+SOC single point with band energies, 2 runs (12 atoms, 72 k-points): 77 s (bands at 13 k-points) and 8.0 min (with a search for the band edges over many further k-points) on 16 vCPUs (Intel Xeon).", "Together these used 6.9 vCPU-hours."]}}